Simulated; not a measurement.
{"formula": "Al2Ti7O15", "space_group": "P-1", "property": "band gap", "method": {"name": "HSE06, without phonons or spin–orbit coupling", "program": "dft"}, "notes": ["HSE06 exaggerates a metal's splitting of the spins, and can make a half-metal of one that really has no such gap, or no moments.", "The calculation keeps the crystal's symmetry, so it could miss a gap that needs orbitals or charges to order, or atoms to pair.", "The remaining notes are on the crystal's structure and ground state.", "r²SCAN+U can choose the wrong magnetic order, or give one to a crystal that really has none.", "A U can give moments to a compound with one d electron that really has none, as it does the metal SrVO₃, and VO₂, whose ions really pair.", "With a U, an order of the d orbitals can distort a crystal far more than it really does."], "caution": "Some of these results are doubtful; see the notes after them.", "structure": {"cell": {"a": 6.041, "b": 9.134, "c": 9.884, "alpha": 78.93, "beta": 72.22, "gamma": 80.49}, "sites": [["Al", "2i", 0.2163, 0.6856, 0.722], ["Al", "2i", 0.2819, 0.315, 0.2763], ["Ti", "1a", 0, 0, 0], ["Ti", "1d", 0.5, 0, 0], ["Ti", "2i", 0.0799, 0.9806, 0.3512], ["Ti", "2i", 0.1005, 0.3766, 0.6127], ["Ti", "2i", 0.1828, 0.355, 0.9495], ["Ti", "2i", 0.314, 0.6439, 0.046], ["Ti", "2i", 0.4025, 0.6233, 0.3852], ["Ti", "2i", 0.4214, 0.0186, 0.649], ["O", "2i", 0.011, 0.3744, 0.8152], ["O", "2i", 0.0437, 0.2144, 0.3061], ["O", "2i", 0.1034, 0.0143, 0.7876], ["O", "2i", 0.1132, 0.765, 0.3909], ["O", "2i", 0.1358, 0.6014, 0.9078], ["O", "2i", 0.1887, 0.4522, 0.3963], ["O", "2i", 0.2061, 0.1511, 0.992], ["O", "2i", 0.2502, 0.9995, 0.5002], ["O", "2i", 0.2694, 0.8526, 0.011], ["O", "2i", 0.312, 0.5497, 0.6008], ["O", "2i", 0.3453, 0.4005, 0.091], ["O", "2i", 0.3881, 0.2337, 0.6068], ["O", "2i", 0.3969, 0.9861, 0.214], ["O", "2i", 0.4556, 0.7832, 0.6978], ["O", "2i", 0.4846, 0.3745, 0.8184]], "relaxed_in": "r²SCAN+U (U = 1.4 eV on Ti)", "starting_structure": "a measured one from the Crystallography Open Database"}, "values": {"band_gap_eV": 0.0, "gap_of_one_spin_eV": 1.23, "sizes_of_the_largest_moments_within_atomic_spheres_μB": {"Ti": 0.64}}, "ground_state": {"method": "r²SCAN+U", "program": "dft", "energy_above_hull_meV_per_atom": 3, "band_gap_eV": 0.0, "magnetic_order": "ferrimagnetic", "kind_of_order_is_decided_in_this_method": false}, "notes_on_the_results": {"notes": ["It is a half-metal in HSE06: the minority spin has a gap of 1.23 eV, with the Fermi level about 0.5 eV above the gap's lower edge.", "In r²SCAN+U it is a half-metal too.", "The remaining notes are on the crystal's structure and ground state.", "The crystal's relaxation began in space group C2/m with 24 atoms in the primitive cell, and didn't keep that symmetry.", "The magnetic order is undecided, since the lowest states are too close to rank with confidence.", "Against the structure on which the magnetic orders were first compared, the lowest one's relaxation strains the crystal by up to 1.1% and shifts atoms by up to 0.09 Å.", "The crystal comes out as a metal with its U, which suits insulators: a U favours moments, and an order of charges or orbitals that would open a gap can be missed."], "on_the_method": {"known_error": "In our tests HSE06 and r²SCAN disagreed on which magnets are half-metals, as on Co₂MnSi and Co₂FeSi, and we have no test of one spin's gap against measurement."}}, "run_times": {"this_property": ["HSE06 single point with band energies, 2 runs (48 atoms, 32 k-points, bands at 7 k-points, spin-polarised): 43 to 64 min each on 32 vCPUs (AMD EPYC).", "PBEsol+U single point, 2 runs (48 atoms, 6 k-points, spin-polarised): 47 to 53 s each on 4 vCPUs (AMD EPYC).", "PBEsol+U search for the lowest filling of the orbitals (48 atoms, 6 k-points, spin-polarised, light settings): 10 min on 16 vCPUs (AMD EPYC).", "Together these used 60 vCPU-hours."]}}